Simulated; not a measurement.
{"film": "amorphous In–Ga–Zn oxide (In:Ga:Zn = 1:1:4)", "defect": "an oxygen vacancy", "method": "Plane-wave PAW DFT in VASP 6.6.1, with the potentials In_d, Ga_d_GW, Zn, O and H, at 450 eV, in a periodic amorphous cell of about 72 metal atoms, made self-consistent at the one k-point (¼, ¼, ¼). Each run begins with a rough one in PBEsol, which in a charged cell gives a BRMIX warning, as it starts from neutral atoms. Every run is a single point at a structure that r²SCAN relaxed in our DFT code, in a cell that a learned potential had quenched. A defect's structure is a minimum from a search about one site. It needn't be the lowest there, nor its charge the stable one. The cell has one defect for about 100 O, and a uniform background cancels any charge. Its O are matched to the perfect film's by the least movement, which also names any vacant site, and a distance from the defect is from the nearest of that site and its H. r²SCAN and LAK are meta-GGAs, and HSE06 is a screened hybrid. A quadrupole coupling, as NMR sees it, is C_Q = eQV_zz/h, where V_zz is the largest principal value in size of the electric field gradient at the nucleus, with the atoms at rest and no spin. η is that tensor's asymmetry, from 0 to 1, and near 1 the sign of C_Q means little. Q is 2.85783 for ²H, −25.58 for ¹⁷O, 772 for ¹¹⁵In, 107 for ⁷¹Ga and 122 for ⁶⁷Zn, in mb (Pyykkö, Mol. Phys. 116, 1328, 2018), the last good to 8%. The cores are frozen, so their polarisation is left out. The atoms described are any H, any hydroxyl's O, the nearest metal to any H on metal and, where electrons are trapped, the nearby metal or pair of metals whose spheres gain most s electrons in r²SCAN. Beside an H, those must also match the metals that hold the electrons in our DFT code. If that leaves no O or no metal, the most changed one is added, which is that within 4 Å whose 1s level the defect moves most, up or down. In, Ga and Zn count as bonded to O within 2.65, 2.35 and 2.5 Å, and to H within 2.45, 2.2 and 2.25, and H to O within 1.3.", "film's_making": "The film is modelled by 6 cubic, periodic and stoichiometric cells of 156 atoms, with no surface and no hydrogen of their own. A learned potential cooled each from a melt, at 10 K/ps from 1,900 to 700 K, at no pressure. 2 more of this film's cells were dropped for beginning to crystallise. r²SCAN relaxed the cells to zero pressure, though a cube keeps a shear stress of about 1 GPa, and aged them: it put a vacancy (neutral, and +2) or a proton at each O, or a hydride beside each metal atom, relaxed, undid that and relaxed again, and kept any form that was over 0.04 eV lower with no O–O or metal–metal bond. A wider search can still find lower ones. A sputtered or ALD film isn't made so, and its structure may differ.", "known_errors": "Against PySCF's r²SCAN with all electrons in 11 small molecules, the gradients at In, Ga and Zn were on average 10 to 12% too small with the usual potentials, and 2 to 4% with semicore ones, which free the next s and p shells. With either they were about 4% too small at O, and 3% too large at H. In four cells of amorphous InGaZnO₄, semicore potentials raised In's by 10%, Ga's by 9% and Zn's by 4%. No value here is corrected for that. In five defects' cells with the usual potentials, a cutoff of 600 eV or four k-points moved an element's in r²SCAN by under 1% on average. No larger cell was tried, and no second code has repeated a film.", "lab_check": "Against seven measured couplings of Zn, Ga and O in crystalline oxides and hydroxides, r²SCAN's median miss was 20%, which misses our bar of 15%, LAK's 20% and HSE06's 18%. r²SCAN's were 20 to 26% too small at three Ga, 43% at the one Zn, and up to 17% too large at three O. With semicore potentials, which we tried afterwards, its median miss was 18%. We found none at In or H, or in a film.", "series": "Quadrupole couplings: oxygen vacancies in amorphous In–Ga–Zn oxide (In:Ga:Zn = 1:1:4)", "cell": {"name": "cell 3, site 145", "atoms_with_no_defect": "In12 Ga12 Zn48 O84", "side_Å": 12.46, "film's_density_g/cm³": 5.7}, "charge": "+2", "metals_about_the_vacant_site_in_the_perfect_film": "Ga2Zn", "atoms_within_4_Å_of_the_defect_or_described_below,_by_their_numbers_in_this_cell,_xyz_in_Å": "the vacant site: 0.00 0.00 0.00; O 143: -0.45 1.91 -1.23; Zn 69: -1.41 0.50 -2.14; O 116: 0.18 -2.51 -0.94; Ga 12: 1.32 -2.62 0.47; O 86: 2.64 -1.40 0.43; O 133: -0.49 2.50 1.65; Ga 18: 1.31 2.24 1.66; Zn 63: 0.91 -1.60 -2.47; In 10: 1.60 2.06 -1.74; O 112: 1.68 0.69 2.59; O 77: 0.26 -2.44 2.03; Ga 17: -1.29 2.95 0.04; O 106: 2.11 -0.01 -2.56; O 117: 2.29 2.51 0.18; O 74: -3.10 -0.28 -1.46; Zn 48: 0.90 -0.98 3.23; O 140: -0.52 -0.56 -3.47; Zn 55: -1.68 -2.75 1.61; Zn 68: 3.41 -0.64 -1.13; O 90: -3.02 -1.31 1.77; Zn 27: 3.22 -0.45 1.99", "about_this_form": ["The film doesn't go back once this defect is undone, so its changes include a lasting rearrangement."], "nuclei": [{"nucleus": "¹⁷O of atom 116", "is": "the most changed O within 4 Å", "neighbours_(and_how_many_O_each_metal_has)": "Ga at 1.82 Å (4 O), Zn at 1.92 Å (4 O), In at 2.15 Å (4 O)", "from_the_defect_Å": 2.68, "in_the_perfect_film": "Ga at 1.84 Å (4 O), Zn at 1.94 Å (4 O), Zn at 2.00 Å (4 O), In at 2.41 Å (5 O)", "moved_from_there_Å": 0.24, "in_the_perfect_film_in_r²SCAN": {"C_Q_MHz": 1.51, "η": 0.42}, "C_Q_MHz": {"r²SCAN": 4.6, "LAK": 4.18, "HSE06": 4.82}, "η": {"r²SCAN": 0.27, "LAK": 0.28, "HSE06": 0.29}}, {"nucleus": "⁷¹Ga of atom 18", "is": "the most changed metal within 4 Å", "neighbours": "O at 1.80, 1.82, 1.85 and 1.94 Å; nearest metal Zn at 2.67 Å", "from_the_defect_Å": 3.08, "in_the_perfect_film": "O at 1.83, 1.85, 1.86 and 1.87 Å; nearest metal Ga at 2.99 Å", "moved_from_there_Å": 1.2, "in_the_perfect_film_in_r²SCAN": {"C_Q_MHz": -9.1, "η": 0.6}, "C_Q_MHz": {"r²SCAN": 22.3, "LAK": 22.3, "HSE06": 23.0}, "η": {"r²SCAN": 0.64, "LAK": 0.64, "HSE06": 0.65}}], "other_atoms_within_4_Å": {"columns": "the atom (and its neighbours), its distance from the defect in Å, C_Q in MHz in the perfect film in r²SCAN, the same here in r²SCAN, LAK and HSE06, and η here in r²SCAN", "rows": ["O 143 (InGaZn, was InGaZn2) 2.32 2.67 4.51 4.14 4.69 0.45", "Zn 69 (4 O) 2.61 11.4 22.3 23.0 23.1 0.34", "Ga 12 (4 O) 2.97 6.4 19.1 19.2 20.1 0.27", "O 86 (GaZn2) 3.02 4.06 5.06 4.55 5.28 0.48", "O 133 (Ga2Zn) 3.03 5.49 5.49 4.97 5.72 0.38", "Zn 63 (4 O) 3.08 -15.2 16.2 16.7 16.5 0.90", "In 10 (6 O, was 5 O) 3.14 254 261 258 274 0.31", "O 112 (GaZn3) 3.16 -2.65 -3.83 -3.61 -3.99 0.36", "O 77 (InGaZn2) 3.19 3.61 1.36 1.31 1.35 0.36", "Ga 17 (4 O) 3.22 -9.9 -10.4 -10.5 -10.8 0.98", "O 106 (InZn4, was Zn4) 3.32 -2.00 2.54 2.46 2.66 0.64", "O 117 (InGaZn) 3.40 5.18 5.02 4.66 5.25 0.17", "O 74 (InGaZn2) 3.44 2.93 3.75 3.48 3.88 0.41", "Zn 48 (4 O) 3.49 -18.6 25.6 26.2 25.9 0.38", "O 140 (Zn4) 3.55 -2.88 -2.17 -2.09 -2.18 0.59", "Zn 55 (4 O) 3.60 14.1 13.4 13.8 13.7 0.88", "Zn 68 (4 O) 3.64 19.5 -16.4 -16.6 -17.2 0.97", "O 90 (Zn4) 3.74 1.39 1.56 -1.43 1.60 0.83", "Zn 27 (4 O) 3.81 -19.8 18.1 18.5 18.8 0.88"]}, "run_times": ["r²SCAN ground state, with core levels and field gradients, in VASP, 2 runs (155 to 156 atoms): 394 to 456 s each on 16 vCPUs (AMD EPYC).", "LAK ground state, with core levels and field gradients, in VASP (155 atoms): 1,006 s on 16 vCPUs (AMD EPYC).", "HSE06 ground state, with core levels and field gradients, in VASP (155 atoms): 3,397 s on 16 vCPUs (Intel Xeon)."]}